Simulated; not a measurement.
{"formula": "CeAgBr6", "space_group": "P-1", "property": "altermagnetism and spin splitting", "method": {"name": "r²SCAN+rVV10", "program": "dft", "known_error": "Its classing of a given order agreed with a second analysis for all 137 antiferromagnets in our tests, so it is as sure as the calculated order and structure."}, "notes": ["These values belong to the calculated collinear order, which may well not be the real one, and another order would have others.", "In the calculated order, spins are opposed in all of the Ag–Ag pairs at 6.58 Å and in none at 6.62 Å. The real crystal's pattern can be another.", "The remaining notes are on the crystal's structure and ground state.", "r²SCAN leaves the 4f electron of trivalent Ce at the Fermi level, which can make an insulator a metal. A partly filled 4f shell has several states in r²SCAN, and a calculation can end in one that is up to 0.1 eV per atom above the lowest.", "r²SCAN+rVV10 can choose the wrong magnetic order, or give one to a crystal that really has none."], "caution": "The crystal's structure or ground state is in some doubt; see the notes after the results.", "values": {"is_altermagnet": false, "largest_spin_moment_within_a_sphere_μB": 0.19}, "structure": {"cell": {"a": 6.583, "b": 6.62, "c": 6.946, "alpha": 78, "beta": 86.72, "gamma": 61.86}, "sites": [["Ag", "1a", 0, 0, 0], ["Ce", "1b", 0, 0, 0.5], ["Br", "2i", 0.0168, 0.3173, 0.7106], ["Br", "2i", 0.3018, 0.0335, 0.2044], ["Br", "2i", 0.354, 0.6575, 0.7483]], "relaxed_in": "r²SCAN+rVV10", "starting_structure": "a calculated one from the Alexandria database"}, "ground_state": {"method": "r²SCAN+rVV10", "program": "dft", "energy_above_hull_meV_per_atom": 56, "magnetic_order": "antiferromagnetic"}, "notes_on_the_results": {"notes": ["It isn't an altermagnet, since a translation takes one spin's atoms to the other's, which makes the two spins' bands the same at every k-point. None of the orders that were searched is one.", "The remaining notes are on the crystal's structure and ground state.", "The crystal's relaxation began in space group C2/m with 8 atoms in the primitive cell, and didn't keep that symmetry.", "Against the structure on which the magnetic orders were first compared, the lowest one's relaxation strains the crystal by up to 8.3% and shifts atoms by up to 0.33 Å.", "In r²SCAN+rVV10, a gap as narrow as this crystal's is often half the real one, or less.", "Its Ce comes out tetravalent, with no moment, which is doubtful in a compound without N, O, F or Cl: in our tests Ce was trivalent in all 30 such compounds that had a gap and a measured structure, though most of their formulas ask for that. So the real crystal, if it exists, may have moments on Ce, and then a narrower gap or none, whatever the method's usual error."]}}